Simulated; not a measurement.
{"reaction": "[Sn(C₆H₅N₃)(H₂O)₃]²⁺ ⇌ [Sn(C₆H₅N₃)(OH)(H₂O)₂]⁺ + H⁺", "what": "Loss of a proton from Sn(II) with 1 × benzotriazole, at a net charge of +2", "ligand": {"name": "benzotriazole", "as_a_neutral_molecule": "C₆H₅N₃", "SMILES_without_its_movable_protons,_and_with_its_donors_numbered": "c12ccccc1[n-:1][n:2][n:3]2"}, "about": "An equilibrium in water at 25 °C and infinite dilution, of the sort that decides what wet etches, cleans and polishes dissolve and keep in solution. A complex here has one central atom, and is given in its lowest form found, with whatever number of bound waters that has. Ions and ligands are crossed to fill series, so many of these species would really precipitate, polymerise or react further, or form too slowly to be seen, and none of that is considered.", "series": ["Loss of a proton from M(II) with 1 × benzotriazole, at a net charge of +2", "Loss of a proton from Sn(II) with 1 × L, at a net charge of +2", "Loss of a proton from Sn(II) with n × benzotriazole, at a net charge of +2", "Loss of a proton from Sn(II) with 1 × benzotriazole, at a net charge of q"], "method": {"solvent": "There are two models of the water, both inside a continuum. The fuller one gives each solute 12 explicit outer waters, beyond any that are bound to its centre. The other has no outer waters. The continuum has no hydrogen bonds, and hydrates small or highly charged ions too weakly, so without outer waters a reaction that neutralises charge is often too favourable by many powers of ten.", "structures": "The learned potential OrbMol-v2, with a cheap continuum and corrections from DFT, searched the number of bound waters, the donors, the protons' places, the shape and the conformation. The lowest forms were then relaxed in B3LYP-D4 by PySCF, in C-PCM water with SMD's radii, with def2-SVP on H to F, def2-TZVP on heavier atoms (less the main groups' f functions), and diffuse functions on N, chalcogens and halogens. They were ranked by their free energy in ωB97M-V, the main method, less 8 kJ/mol for each bound water, which is our estimate of its gain from outer waters. The lowest was given outer waters, as were any close second and any likely form with one or two more bound waters, which may last only among outer ones. The lowest of those was then taken, by that method and the potential's vibrations, or by DFT's own where those were in doubt. It's used in every method. The model with no outer waters uses the form from which that cluster was begun, which needn't be its own lowest. Except under its clusters, a species is described below as it is with no outer waters.", "outer_waters": "The learned potential searched about 250 arrangements of the outer waters on that form, and B3LYP-D4 relaxed the whole of the likeliest cluster in which the solute keeps its protons and ligands. Its vibrations are from one-sided differences of DFT's forces, less the potential's estimate of their anharmonic error. A solute X has the chemical potential of X(H₂O)₁₂, less that of (H₂O)₁₂ at a twelfth of the liquid's concentration. One minimum so stands for the liquid's many arrangements. Bound waters may come off as it relaxes, which leaves more than 12 outer ones, and those further ones are subtracted at water's own chemical potential. The solute's conformation isn't searched again among the waters, so it may keep an inner hydrogen bond that they would really open. A free ligand, or an ion with only water's ligands, usually has the mean of two or three independent searches. Any CCSD(T) value with outer waters is ωB97M-V's, plus what CCSD(T) changes in the reaction without them, in which each proton is for this counted as H₃O⁺ less H₂O. There is none if a species has another form among the waters.", "free_energies": "All methods share the terms for nuclear motion: a rigid rotor with B3LYP-D4's unscaled harmonic vibrations, from differences of its forces, with Grimme's free-rotor entropy for modes under about 100 cm⁻¹. Small imaginary wavenumbers, which waters' nearly free turns often give, count as real. The terms include the spin's multiplicity and the symmetry number, which for a complex and its clusters is that of its donors on the nearest ideal polyhedron, halved if it's chiral and its ligand isn't. A linear complex has the whole molecule's, if that is larger. Other forms, conformers and orbital degeneracy aren't counted. Solutes are at 1 mol/L, and water is the pure liquid.", "energies": "Final energies are single points by PySCF, in the def2-TZVPD basis with density fitting, in SMD's continuum of water at 25 °C, with SMD18's radii for Br and I and at least 2 Å for each metal. Elements past Kr have def2's scalar-relativistic core potentials, and there is no other relativity, no spin–orbit coupling and no counterpoise correction. The second continuum is C-PCM, with 1.2 times the van der Waals radii (1.32 Å for H, and at least 2.4 Å for metals) and no surface tensions. The values in a vacuum are on the same structures. There most ions with two or more negative charges don't bind their last electrons, which only the basis holds in. CCSD(T) is a composite estimate of its basis limit in a vacuum, with ωB97M-V's solvation energy added: Hartree–Fock in quadruple zeta, MP2's correlation extrapolated from triple and quadruple zeta (both by PySCF), and Psi4's DLPNO-CCSD(T) less its local MP2 in triple zeta, with its normal cut-offs, but for a tight one on pairs and looser ones on triples. The bases are jun-cc-pV(n+d)Z for H, B to F and Al to Cl, cc-pwCVnZ for the d block, and aug-cc-pwCVnZ less its highest diffuse shell for the heavier p block, with core potentials from Cu on. The d block's outer cores and the heavier p block's d shells are correlated, and other cores are frozen. On 14 small reactions of ours, the local approximation was 0.014 eV (0.6% of their mean size) from canonical CCSD(T) on average, and at most 0.04 eV (3%), and bound every complex a little too weakly.", "water": "With outer waters, a water molecule's chemical potential is the step from (H₂O)₁₂ to (H₂O)₁₃, by the means of about 16 searches of each. Without them, it's that of one molecule in the continuum, at 55.34 mol/L.", "protons": "With outer waters, the proton's chemical potential is calculated, as the step from (H₂O)₁₂ to H⁺(H₂O)₁₂. Without them it isn't calculated: its hydration free energy is −1112.5 kJ/mol, which Tissandier and colleagues derived from measurements (as given by Kelly, Cramer and Truhlar, J. Phys. Chem. B 111, 408).", "properties": "Charges, spins and Wiberg's bond orders are of ωB97M-V's orbitals in SMD, in intrinsic atomic orbitals that are built on the free atoms' Hartree–Fock orbitals. The frontier levels are that calculation's too, where the lowest empty one is often a diffuse state, and the dipole is about the centre of mass.", "tests": "Of 464 species that were searched again with twice the starts, 13 came out over 14 kJ/mol lower with outer waters, which is 2.5 powers of ten in a constant, and 13 as much higher. The largest fall was 25 kJ/mol. Of 925 searches of outer waters on ions that had several, 1 ended over 25 kJ/mol above their middle one, or the lower of two. Such a stray is left out, but wouldn't be noticed in a complex with a ligand, which nearly always has only one. In 189 reactions with no outer waters, ωB97M-V/def2-QZVPPD was 2.9 kJ/mol from the main method on average (4.2% of their free energies' mean size). In 189 reactions with no outer waters, ωB97M-V by Psi4 was 0.9 kJ/mol from the main method on average (1.3% of their free energies' mean size).", "runs": "The runs below include those on rival forms, whose warnings needn't apply to the forms that are used."}, "results": [{"model": "with 12 outer waters", "equation": "[Sn(C₆H₅N₃)(H₂O)₃]²⁺ ⇌ [Sn(C₆H₅N₃)(OH)(H₂O)₂]⁺ + H⁺", "known_error": "Against 183 pKa values of complexes and oxoacids that were measured, or follow from measured constants, ωB97M-V's values with 12 outer waters were 1.6 powers of ten off on average (26% of their mean size), with a mean error of −0.3. The other methods' average misses were: PBE0-D3(BJ) 2.2, r²SCAN-D4 2.6, CCSD(T) 2.1 (on 81). Between like-charged cases that differ only in the ion or the ligand, the 1548 changes were off by 55% of their measured mean size, and 90% of the 1221 of a power of ten or more had the right sign. Within one oxidation state, the 563 changes were off by 80% of their measured mean size, and 85% of the 362 of a power of ten or more had the right sign. The check of ωB97M-V, whose marks were 2 powers of ten, 50% and 85%, was missed. For the 27 with this case's charges, the mean error was −0.4, with a standard deviation of 1.6. For the 5 with this ion, the mean error was −0.6, with a standard deviation of 1.8. Too few have this ligand to give an error for those.", "scatter": "Independent searches of one solute's outer waters scatter by about 6 kJ/mol, which here is a standard deviation of about 1.4 in the value.", "pKa": {"ωB97M-V": 4.3, "PBE0-D3(BJ)": 3.7, "r²SCAN-D4": 2.4, "CCSD(T)": 3.7}, "agreement": "The 4 methods agree in sign, and span 1.9, or 44% of ωB97M-V's value. They share the structures and the model of the water, whose errors aren't in that spread."}, {"model": "with no outer waters", "equation": "[Sn(C₆H₅N₃)(H₂O)₃]²⁺ ⇌ [Sn(C₆H₅N₃)(OH)(H₂O)₂]⁺ + H⁺", "known_error": "Against 184 pKa values of complexes and oxoacids that were measured, or follow from measured constants, ωB97M-V's values with no outer waters were 3.7 powers of ten off on average (61% of their mean size), with a mean error of −1.6. The other methods' average misses were: PBE0-D3(BJ) 3.7, r²SCAN-D4 3.6, LC-ωPBE-D3(BJ) 3.8, CCSD(T) 4.3 (on 98). Between like-charged cases that differ only in the ion or the ligand, the 1583 changes were off by 91% of their measured mean size, and 87% of the 1256 of a power of ten or more had the right sign. Within one oxidation state, the 564 changes were off by 118% of their measured mean size, and 85% of the 363 of a power of ten or more had the right sign. The check of ωB97M-V, whose marks were 2 powers of ten, 50% and 85%, was missed. For the 27 with this case's charges, the mean error was −3.1, with a standard deviation of 2.6. For the 5 with this ion, the mean error was −3.4, with a standard deviation of 1.6. Too few have this ligand to give an error for those.", "pKa": {"ωB97M-V": -0.1, "PBE0-D3(BJ)": 2.3, "r²SCAN-D4": 0.5, "LC-ωPBE-D3(BJ)": 2.9, "CCSD(T)": 0.9}, "agreement": "The 5 methods differ in sign, and span 3.0. They share the structures and the model of the water, whose errors aren't in that spread.", "in_another_continuum": {"ωB97M-V in C-PCM": -4.4}}], "free_energy's_parts_kJ_per_mol": {"ωB97M-V energy in a vacuum": 617.9, "ωB97M-V SMD solvation": 539.7, "the protons' cited hydration": -1112.5, "B3LYP-D4 nuclear motion, with spin and symmetry": -45.8, "total with no outer waters": -0.8, "ωB97M-V change to the model with outer waters": 25.4, "total with 12 outer waters": 24.6}, "species": [{"species": "[Sn(C₆H₅N₃)(H₂O)₃]²⁺", "spin": "singlet", "coordination_number": 4, "shape": "distorted seesaw", "bonds_to_the_centre": [{"donor": "ring N (like atom 1) of C₆H₅N₃", "B3LYP-D4_lengths_Å": [2.32], "ωB97M-V_bond_orders": [0.44]}, {"donor": "H₂O", "B3LYP-D4_lengths_Å": [2.315, 2.462, 2.485], "ωB97M-V_bond_orders": [0.35, 0.27, 0.26]}], "ωB97M-V_charges_e": {"Sn": 1.24, "C₆H₅N₃": 0.31, "H₂O, on average": 0.15}, "the_ligands'_movable_protons_are_on": {"ring N (like atom 1)": 1}, "most_positive_proton": {"on": "O", "ωB97M-V_charge_e": 0.444, "B3LYP-D4_bond_length_Å": 0.974}, "ωB97M-V_levels_eV": {"highest filled": -9.489, "lowest empty": -0.045}, "ωB97M-V_dipole_D": 9.23, "ωB97M-V_SMD_solvation_energy_kJ_per_mol": -810.8, "CCSD_T1_diagnostic": 0.0119, "B3LYP-D4_zero_point_energy_kJ_per_mol": 475.9, "symmetry_number": 1, "searched": {"relaxations by the learned potential": 220, "constitutions ranked by DFT": 22, "forms that DFT began to relax": 9}, "other_forms": [{"form": "[Sn(C₆H₅N₃)(H₂O)₄]²⁺", "spin": "singlet", "shape": "square pyramidal", "donors": {"ring N (like atom 2) of C₆H₅N₃": 1, "H₂O": 4}, "the_ligands'_movable_protons_are_on": {"ring N (like atom 1)": 1}, "free_energy_above_it_with_no_outer_waters_kJ_per_mol": {"ωB97M-V": 13.4, "PBE0-D3(BJ)": 12.8, "r²SCAN-D4": 9.4, "LC-ωPBE-D3(BJ)": 20.0}}, {"form": "[Sn(C₆H₅N₃)(H₂O)₂]²⁺", "spin": "singlet", "shape": "trigonal pyramidal", "donors": {"ring N (like atom 1) of C₆H₅N₃": 1, "H₂O": 2}, "the_ligands'_movable_protons_are_on": {"ring N (like atom 1)": 1}, "free_energy_above_it_with_no_outer_waters_kJ_per_mol": {"ωB97M-V": 12.8, "PBE0-D3(BJ)": 11.9, "r²SCAN-D4": 15.1, "LC-ωPBE-D3(BJ)": 9.6}}], "B3LYP-D4_harmonic_wavenumbers_cm⁻¹": "4 50 66 84 98 103 124 129 142 170 176 192 211 229 239 287 294 409 413 441 444 537 549 552 564 575 647 659 695 709 774 791 802 886 915 992 1012 1034 1055 1131 1146 1193 1269 1312 1326 1357 1424 1433 1483 1544 1564 1582 1585 1647 1679 3198 3207 3219 3226 3560 3582 3730 3734 3761 3810 3813", "B3LYP-D4_atoms_Å": "Sn 0.000 0.000 0.000; C -0.844 0.254 4.432; C -0.681 -0.192 5.754; C 0.155 -1.285 5.920; C 0.808 -1.916 4.825; C 0.647 -1.476 3.522; C -0.200 -0.368 3.341; N -0.585 0.326 2.221; N -1.391 1.295 2.548; N -1.557 1.268 3.855; H -1.183 0.295 6.590; H 0.322 -1.678 6.926; H 1.455 -2.773 5.024; H 1.144 -1.954 2.676; O 1.564 1.775 0.761; O -1.407 1.827 -0.207; O -2.201 -1.091 0.177; H -2.163 1.960 4.300; H 2.126 2.125 0.049; H 1.149 2.555 1.169; H -0.997 2.604 -0.628; H -1.714 2.125 0.676; H -2.925 -0.541 0.525; H -2.526 -1.440 -0.670", "forms_compared_with_outer_waters": {"about": "Each is from its own search, and as DFT left it. Their free energies are by ωB97M-V and the learned potential's vibrations, and are unsure by about 10 kJ/mol. ", "forms": [{"form": "[Sn(C₆H₅N₃)(H₂O)₃]²⁺", "spin": "singlet", "shape": "seesaw", "donors": {"ring N (like atom 1) of C₆H₅N₃": 1, "H₂O": 3}, "the_ligands'_movable_protons_are_on": {"ring N (like atom 1)": 1}, "free_energy_kJ_per_mol": 0}, {"form": "[Sn(C₆H₅N₃)(H₂O)₃]²⁺", "spin": "singlet", "shape": "seesaw", "donors": {"ring N (like atom 2) of C₆H₅N₃": 1, "H₂O": 3}, "the_ligands'_movable_protons_are_on": {"ring N (like atom 1)": 1}, "free_energy_kJ_per_mol": 20}]}, "its_clusters_with_outer_waters": [{"hydrogen_bonds_given_to_the_outer_waters": 7, "hydrogen_bonds_taken_from_them": 2, "ωB97M-V_charge_on_them_e": 0.52, "B3LYP-D4_bonds_to_the_centre_Å": {"ring N (like atom 1) of C₆H₅N₃": [2.344], "H₂O": [2.219, 2.394, 2.468]}, "ωB97M-V_chemical_potential_less_that_with_no_outer_waters_kJ_per_mol": -29.6}], "the_first_cluster's_B3LYP-D4_atoms_Å": "Sn 0.000 0.000 0.000; C -0.544 0.340 4.478; C -0.378 -0.191 5.769; C 0.391 -1.341 5.855; C 0.979 -1.948 4.709; C 0.817 -1.425 3.437; C 0.037 -0.257 3.337; N -0.332 0.513 2.263; N -1.075 1.501 2.673; N -1.212 1.420 3.984; H -0.830 0.277 6.643; H 0.555 -1.800 6.832; H 1.575 -2.853 4.844; H 1.264 -1.887 2.556; O 1.315 1.994 0.166; O -1.553 1.506 -0.495; O -2.012 -1.274 0.649; H -1.831 2.130 4.447; H 1.519 2.312 -0.755; H 0.888 2.761 0.630; H -1.296 2.244 -1.132; H -2.440 1.166 -0.800; H -2.764 -0.757 1.025; H -2.371 -1.657 -0.191; O -3.976 4.240 -0.267; H -3.107 4.705 -0.311; H -3.982 3.656 -1.041; O -1.459 5.369 -0.306; H -1.245 6.313 -0.332; H -0.903 4.968 0.412; O 1.602 2.765 -2.407; H 0.670 3.085 -2.478; H 2.156 3.538 -2.594; O -3.959 0.573 -1.243; H -4.298 0.409 -0.328; H -4.574 1.198 -1.655; O -3.099 3.301 4.659; H -2.782 4.203 4.817; H -3.429 3.300 3.730; O -4.273 0.153 1.412; H -4.162 1.089 1.718; H -5.005 -0.225 1.923; O -3.270 3.197 -3.751; H -3.965 3.827 -3.501; H -3.658 2.325 -3.582; O -2.986 -1.939 -1.822; H -3.675 -2.617 -1.903; H -3.466 -1.080 -1.814; O -3.631 2.732 1.983; H -3.803 3.284 1.178; H -2.694 2.468 1.909; O 1.543 5.236 3.375; H 1.515 6.205 3.313; H 2.485 5.015 3.298; O 0.016 3.987 1.491; H 0.569 4.449 2.169; H -0.550 3.367 1.986; O -1.023 3.450 -2.190; H -1.805 3.405 -2.793; H -1.157 4.248 -1.625"}, {"species": "[Sn(C₆H₅N₃)(OH)(H₂O)₂]⁺", "spin": "singlet", "coordination_number": 4, "shape": "distorted seesaw", "bonds_to_the_centre": [{"donor": "ring N (like atom 2) of C₆H₅N₃", "B3LYP-D4_lengths_Å": [2.452], "ωB97M-V_bond_orders": [0.32]}, {"donor": "OH", "B3LYP-D4_lengths_Å": [2.065], "ωB97M-V_bond_orders": [0.68]}, {"donor": "H₂O", "B3LYP-D4_lengths_Å": [2.479, 2.551], "ωB97M-V_bond_orders": [0.26, 0.21]}], "ωB97M-V_charges_e": {"Sn": 1.14, "C₆H₅N₃": 0.23, "H₂O, on average": 0.11, "OH": -0.6}, "the_ligands'_movable_protons_are_on": {"ring N (like atom 1)": 1}, "most_positive_proton": {"on": "O", "ωB97M-V_charge_e": 0.433, "B3LYP-D4_bond_length_Å": 0.972}, "ωB97M-V_levels_eV": {"highest filled": -9.276, "lowest empty": 0.06}, "ωB97M-V_dipole_D": 5.77, "ωB97M-V_SMD_solvation_energy_kJ_per_mol": -271.1, "CCSD_T1_diagnostic": 0.0133, "B3LYP-D4_zero_point_energy_kJ_per_mol": 443.9, "symmetry_number": 1, "searched": {"relaxations by the learned potential": 220, "constitutions ranked by DFT": 25, "forms that DFT began to relax": 9}, "other_forms": [{"form": "[Sn(C₆H₅N₃)(OH)(H₂O)]⁺", "spin": "singlet", "shape": "trigonal pyramidal", "donors": {"ring N (like atom 1) of C₆H₅N₃": 1, "OH": 1, "H₂O": 1}, "the_ligands'_movable_protons_are_on": {"ring N (like atom 1)": 1}, "free_energy_above_it_with_no_outer_waters_kJ_per_mol": {"ωB97M-V": -11.8, "PBE0-D3(BJ)": -10.4, "r²SCAN-D4": -7.5, "LC-ωPBE-D3(BJ)": -17.1}}, {"form": "[Sn(C₆H₄N₃)(H₂O)₃]⁺", "spin": "singlet", "shape": "seesaw", "donors": {"ring N (like atom 2) of C₆H₄N₃": 1, "H₂O": 3}, "free_energy_above_it_with_no_outer_waters_kJ_per_mol": {"ωB97M-V": 4.6, "PBE0-D3(BJ)": 2.1, "r²SCAN-D4": 2.1, "LC-ωPBE-D3(BJ)": 8.2}}], "B3LYP-D4_harmonic_wavenumbers_cm⁻¹": "38 49 85 93 110 116 136 142 153 172 192 214 248 251 272 350 408 441 445 481 485 524 557 574 640 672 707 746 772 775 792 808 885 913 992 1006 1031 1035 1130 1141 1162 1268 1303 1323 1362 1419 1437 1484 1545 1568 1580 1636 1682 3194 3204 3218 3224 3425 3479 3737 3784 3785 3818", "B3LYP-D4_atoms_Å": "Sn 0.000 0.000 0.000; C 2.299 -0.211 -3.910; C 3.212 0.222 -4.892; C 3.356 -0.586 -6.006; C 2.619 -1.797 -6.156; C 1.717 -2.239 -5.203; C 1.572 -1.417 -4.072; N 0.814 -1.493 -2.945; N 1.054 -0.440 -2.169; N 1.931 0.343 -2.714; H 3.772 1.151 -4.769; H 4.051 -0.295 -6.796; H 2.775 -2.394 -7.058; H 1.153 -3.165 -5.316; O -0.740 -2.324 -0.747; O 1.467 -1.160 0.876; O 1.792 1.682 -0.322; H 0.152 -2.202 -2.610; H -0.362 -3.018 -0.180; H -1.703 -2.445 -0.697; H 2.267 -0.650 1.077; H 1.440 2.588 -0.307; H 2.100 1.530 -1.248", "forms_compared_with_outer_waters": {"about": "Each is from its own search, and as DFT left it. Their free energies are by ωB97M-V and the learned potential's vibrations, and are unsure by about 10 kJ/mol. ", "forms": [{"form": "[Sn(C₆H₅N₃)(OH)(H₂O)₂]⁺", "spin": "singlet", "shape": "seesaw", "donors": {"ring N (like atom 2) of C₆H₅N₃": 1, "H₂O": 2, "OH": 1}, "the_ligands'_movable_protons_are_on": {"ring N (like atom 1)": 1}, "free_energy_kJ_per_mol": 0}, {"form": "[Sn(C₆H₅N₃)(OH)(H₂O)]⁺", "spin": "singlet", "shape": "trigonal pyramidal", "donors": {"ring N (like atom 1) of C₆H₅N₃": 1, "OH": 1, "H₂O": 1}, "the_ligands'_movable_protons_are_on": {"ring N (like atom 1)": 1}, "free_energy_kJ_per_mol": 9}, {"form": "[Sn(C₆H₅N₃)(OH)(H₂O)₃]⁺", "spin": "singlet", "shape": "square pyramidal", "donors": {"ring N (like atom 2) of C₆H₅N₃": 1, "H₂O": 3, "OH": 1}, "the_ligands'_movable_protons_are_on": {"ring N (like atom 1)": 1}, "free_energy_kJ_per_mol": 27}]}, "its_clusters_with_outer_waters": [{"hydrogen_bonds_given_to_the_outer_waters": 6, "hydrogen_bonds_taken_from_them": 5, "ωB97M-V_charge_on_them_e": 0.12, "B3LYP-D4_bonds_to_the_centre_Å": {"ring N (like atom 2) of C₆H₅N₃": [2.439], "OH": [2.109], "H₂O": [2.36, 2.598]}, "ωB97M-V_chemical_potential_less_that_with_no_outer_waters_kJ_per_mol": -11.3}], "the_first_cluster's_B3LYP-D4_atoms_Å": "Sn 0.000 0.000 0.000; C 1.752 -2.247 -3.502; C 2.180 -2.411 -4.836; C 2.745 -3.632 -5.160; C 2.888 -4.675 -4.199; C 2.468 -4.533 -2.887; C 1.894 -3.292 -2.557; N 1.382 -2.777 -1.410; N 0.985 -1.527 -1.626; N 1.182 -1.181 -2.863; H 2.070 -1.608 -5.566; H 3.094 -3.809 -6.180; H 3.343 -5.616 -4.514; H 2.575 -5.330 -2.150; O -1.196 -1.986 0.439; O 1.136 -0.711 1.629; O 2.326 0.957 -0.650; H 1.379 -3.154 -0.427; H -1.303 -2.293 1.386; H -2.100 -1.977 0.033; H 2.069 -0.410 1.645; H 2.570 1.623 0.043; H 2.171 1.418 -1.508; O -0.029 -5.229 2.312; H 0.380 -5.653 3.081; H 0.665 -4.624 1.948; O 4.230 -1.003 -0.628; H 5.017 -0.661 -1.075; H 3.538 -0.302 -0.725; O 3.023 2.350 1.584; H 2.186 2.355 2.097; H 3.447 1.509 1.868; O -3.625 -1.896 -0.778; H -4.345 -1.627 -0.185; H -3.906 -2.757 -1.126; O 4.296 -3.486 0.580; H 4.398 -4.169 -0.100; H 4.290 -2.634 0.086; O 3.468 -2.135 4.022; H 2.506 -1.992 4.179; H 3.893 -1.954 4.874; O 0.715 1.810 3.120; H 0.738 0.909 2.740; H -0.144 2.168 2.848; O 1.640 -3.387 1.217; H 2.621 -3.469 1.129; H 1.466 -2.443 1.464; O -1.471 -2.944 2.935; H -0.795 -2.468 3.468; H -1.065 -3.831 2.789; O 0.710 -1.621 4.099; H 0.502 -0.879 4.687; H 0.826 -1.218 3.194; O 1.639 1.593 -3.227; H 1.356 0.647 -3.239; H 0.820 2.103 -3.316; O 3.965 -0.210 2.094; H 4.227 -0.633 1.252; H 3.875 -0.924 2.770"}], "run_times": ["a search by a learned potential (OrbMol-v2, with a cheap continuum), with single points and forces by B3LYP-D4 in C-PCM water in PySCF, 2 runs (26 to 30 atoms): 625 to 1,099 s each on 16 vCPUs (AMD EPYC, Intel Xeon).", "relaxation of the likeliest forms by B3LYP-D4 in C-PCM water, in PySCF (30 atoms): 1,201 s on 16 vCPUs (AMD EPYC).", "a search by a learned potential (OrbMol-v2, with a cheap continuum), with single points by B3LYP-D4 in C-PCM water in PySCF (3 atoms): 18 s on 8 vCPUs (AMD EPYC).", "relaxation of the likeliest forms by B3LYP-D4 in C-PCM water, in PySCF (3 atoms): 17 s on 4 vCPUs (AMD EPYC).", "vibrations by B3LYP-D4 in C-PCM water, in PySCF (3 atoms): 5 s on 4 vCPUs (AMD EPYC).", "def2-TZVPD single points in PySCF, in four functionals in SMD water, and in ωB97M-V also in C-PCM and a vacuum, 6 runs (3 to 24 atoms): 11 to 1,322 s each on 4 vCPUs (AMD EPYC, Intel Xeon).", "def2-TZVPD single points in PySCF, in four functionals in SMD water, and in ωB97M-V also in C-PCM and a vacuum, 3 runs (26 to 30 atoms): 642 to 815 s each on 8 vCPUs (AMD EPYC).", "vibrations by B3LYP-D4 in C-PCM water, in PySCF, 6 runs (20 to 27 atoms): 399 to 915 s each on 16 vCPUs (AMD EPYC, Intel Xeon).", "a search of outer waters by a learned potential (OrbMol-v2, with a cheap continuum), 5 runs (56 to 63 atoms): 952 to 1,932 s each on 32 vCPUs (AMD EPYC, Intel Xeon).", "relaxation with outer waters by B3LYP-D4 in C-PCM water, in PySCF, 3 runs (56 to 60 atoms): 1,503 to 1,725 s each on 16 vCPUs (AMD EPYC, Intel Xeon).", "def2-TZVPD single points in PySCF, in three functionals in SMD water, 5 runs (56 to 63 atoms): 1,019 to 1,801 s each on 32 vCPUs (AMD EPYC, Intel Xeon).", "relaxation with outer waters by B3LYP-D4 in C-PCM water, in PySCF, 2 runs (62 to 63 atoms): 1,064 to 1,244 s each on 32 vCPUs (AMD EPYC).", "vibrations with outer waters by B3LYP-D4 in C-PCM water, in PySCF, 6 runs (59 to 60 atoms): 1,874 to 2,465 s each on 32 vCPUs (AMD EPYC, Intel Xeon).", "relaxation of the likeliest forms by B3LYP-D4 in C-PCM water, in PySCF (26 atoms): 1,056 s on 8 vCPUs (AMD EPYC).", "a search for forms with more bound waters by a learned potential (OrbMol-v2, with a cheap continuum), with single points by B3LYP-D4 in C-PCM water in PySCF (26 atoms): 79 s on 8 vCPUs (Intel Xeon)."]}